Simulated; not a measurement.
{"formula": "NbN", "space_group": "P-6m2", "property": "phonon-limited electrical resistivity", "method": {"name": "An attempt at harmonic phonons and their coupling to the electrons by linear response in r²SCAN, without spin–orbit coupling, and then at the Boltzmann equation, whose result our own script scales to the converged plasma energy", "program": "dft"}, "notes": ["The DFT code relaxed the crystal again in r²SCAN, where its volume is the same. Linear response gave its harmonic phonons and their coupling to the electrons, on a mesh that stands for a supercell 12 Å wide. The electrons' smearing of 0.4 eV, with which the phonons were calculated, can hide a weak charge-density wave.", "The remaining notes are on the crystal's structure and ground state.", "A real form can lie above another if it is made at high pressure or temperature. DFT can also misrank two forms, as r²SCAN puts rutile above anatase, and hcp Co above bcc."], "caution": "Some of these results are doubtful; see the notes after them.", "values": {"resistivity_300K_microohm_cm": null}, "structure": {"cell": {"a": 2.953, "c": 2.877}, "sites": [["Nb", "1a", 0, 0, 0], ["N", "1d", "1/3", "2/3", 0.5]], "relaxed_in": "r²SCAN", "starting_structure": "a calculated one from the Materials Project"}, "ground_state": {"method": "r²SCAN", "program": "dft", "energy_above_hull_meV_per_atom": 6, "magnetic_order": "none"}, "notes_on_the_results": {"notes": ["No value is given. It is a semimetal or a poor metal, with a plasma energy of 1.3 eV in r²SCAN, whose few carriers depend too much on the functional and the mesh.", "The run's numbers follow all the same. They may be far off.", "By the Boltzmann equation, phonons give a perfect crystal 40.3 μΩ cm at 300 K, as the inverse of its mean conductivity. It is 36.5 in the plane of a and b, and 51.1 along c.", "Carriers, in r²SCAN: a plasma energy of 1.29 eV, 0.09 states per eV per atom at the Fermi level, and a root mean square speed of 0.28 × 10⁶ m/s. The plasma energy is a root mean square over directions. It is 1.37 in the plane of a and b, and 1.10 along c.", "Scattering: λ = 0.08, and λ_tr = 0.08 with each collision counted by how much it turns the current. Half of λ_tr comes from phonons under 62.3 meV. The lifetime, by Drude's formula, is 73.4 fs.", "In μΩ cm, the resistivity is 1207 λ_tr over the square of the plasma energy in eV, times 0.72 for how fully 300 K excites the phonons, and times 0.93 for the rest: the current favours the states that scatter least, and the bands change within kT of the Fermi level. With only the temperature and the phonons' excitation changed, as in Ziman's formula, it rises by 0.522% per K at 300 K, and falls to 2.8 μΩ cm at 77 K, where that formula errs high. Half of the resistivity at 77 K comes from phonons under 12.8 meV.", "The mean free path, weighted by the current, is 28.0 nm. A square wire 8 nm wide along a, the best of three directions at right angles, would have 126 μΩ cm, if its walls scatter every electron diffusely. Wires in other directions may differ: in our two tests on cubic metals, they gave up to 7% more in NiAl, and about twice as much in ReO₃.", "By Drude's formula, the resistivity is scaled from the plasma energy on the Fermi surface's mesh to the converged one. The mean free path isn't scaled, and its change with the mesh isn't given. With an eighth of the points on the mesh for the Fermi surface, the resistivity comes out 2% higher, and changes by up to 2% along single directions, and the wire's differs by 6%. The full mesh's density of states is within 3% of the converged one. The phonons' own mesh wasn't refined.", "The remaining notes are on the crystal's structure and ground state.", "The crystal lies 6 meV per atom above another structure of this formula, one built by analogy with a form of TaN, in space group P-62m."], "on_the_method": {"known_error": "In our tests it gave 0.35 to 1.6 times the measured resistivities of 37 compounds, and typically 0.85 times. Those runs had passed the checks that this one failed."}}, "run_times": {"this_property": ["r²SCAN single point (2 atoms, 8×8×8 k-mesh): 5 s on 4 vCPUs (Intel Xeon).", "r²SCAN relaxation, 2 runs (2 atoms): 7 s (17×17×17 k-mesh, 4 steps) and 8 s (11,132 k-points, 3 steps) on 4 vCPUs.", "r²SCAN DFPT electron–phonon coupling with its ground state, Boltzmann resistivity and Eliashberg equations (2 atoms, 12×12×12 k-mesh, 4×4×4 q-mesh, 34×34×34 fine k- and q-mesh): 6.0 min on 16 vCPUs (AMD EPYC).", "Together these used 97 vCPU-minutes."]}}